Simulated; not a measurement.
{"formula": "ZrIrSb", "space_group": "F-43m", "property": "infrared spectrum", "method": {"name": "r²SCAN, from the harmonic vibrations at Γ and the Born charges", "program": "dft", "known_error": "In our tests of r²SCAN on 200 measured infrared and Raman lines of 41 crystals, half of the frequencies were within 1.6% and nine in ten within 7%, soft ones worst, but no intensity was compared with a measurement."}, "notes": ["By symmetry, the optical modes are 2T2, seen in both Raman and infrared spectra.", "Only a few kinds of bond are examined in naming a mode's motion, so it may also stretch others.", "The lines are at their harmonic, transverse frequencies. Stability away from Γ wasn't calculated. Intensities are areas, averaged over directions and for a mole of the formula as it's written. A relative one has the largest as 100. Only the main shares of the kinetic energy are given.", "The values leave out spin–orbit coupling.", "The remaining notes are on the crystal's structure and ground state.", "The gap in r²SCAN is typically 20 to 30% too narrow, by our tests.", "With spin–orbit coupling a gap in r²SCAN is usually too narrow, so it needn't be nearer the real one than the gap without."], "structure": {"cell": {"a": 6.33}, "sites": [["Zr", "4a", 0, 0, 0], ["Ir", "4c", 0.25, 0.25, 0.25], ["Sb", "4b", 0.5, 0.5, 0.5]], "relaxed_in": "r²SCAN", "starting_structure": "a calculated one, made by putting other elements into a structure from the Materials Project or the Crystallography Open Database and relaxing it with the learned potential PET-OMat"}, "values": {"infrared_active_lines": 2, "strongest_line_cm-1": 169, "its_intensity_km_per_mol": 458, "total_intensity_km_per_mol": 788, "highest_polar_longitudinal_frequency_cm-1": 225, "lines": [{"frequency_cm-1": 169, "symmetry": "T2", "relative_intensity": 100, "raman_active": true, "kinetic_energy": "Sb 59%, Ir 41%", "motion": "stretches Ir–Sb"}, {"frequency_cm-1": 202, "symmetry": "T2", "relative_intensity": 72, "raman_active": true, "kinetic_energy": "Zr 77%"}]}, "ground_state": {"method": "r²SCAN", "program": "dft", "energy_above_hull_meV_per_atom": 0, "magnetic_order": "none"}, "notes_on_the_results": {"notes": ["The Born charges, as means over directions and each element's atoms, are 2.99 for Zr, −5.10 for Ir and 2.11 for Sb. A flat surface's strongest phonon polariton, at which the permittivity is −1, lies at 223 cm⁻¹, and most of its motion is that of lines of higher frequency than the one at 169 cm⁻¹."]}, "run_times": {"this_property": ["r²SCAN DFPT Γ-point phonons, permittivity and Born charges with their ground state (3 atoms, 6×6×6 k-mesh, further k-points of its own for the field's response): 10 s on 4 vCPUs (AMD EPYC 9R45)."]}}